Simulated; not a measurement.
{"series": "Responses to fields and strains: ZrO2 with n La on cation sites and n Cl on anion sites, in a cell of 32 formula units, stress-free", "what_changes": "the number n", "about": "These values are gathered from the members' own records, and the series may have further members that aren't given here. A pair of members is compared in the methods that have both. The methods disagree on it if two put it in opposite orders, each by more than any stated margin, and it's otherwise too close to tell if one is within that margin. Signs are counted likewise. A percentage is null where the mean size is within the margin. Agreement between methods doesn't show that they're right.", "quantities": [{"quantity": "the polar phase's mean static permittivity", "methods_and_checks": ["DFT, for one domain at 0 K, from structures that the learned potential PET-MAD proposed. Each functional has its own relaxations. Against measurements, the static permittivity of stress-free cells in r²SCAN+rVV10 had errors of −31 to +145% (8 values) in HfO2 and its alloys and −11 to +27% (6 values) in ZrO2 and its alloys."], "members": [{"member": "n = 0 (Zr32O64)", "r²SCAN+rVV10": 25.0, "r²SCAN": 25.8, "PBEsol": 26.4, "LDA": 24.5, "HSE06": 24.8}, {"member": "n = 1 (Zr31LaO63Cl)", "r²SCAN+rVV10": 25.7, "r²SCAN": 26.6, "PBEsol": 27.0, "LDA": 25.1, "HSE06": 25.6}, {"member": "n = 2 (Zr30La2O62Cl2)", "r²SCAN+rVV10": 26.4, "r²SCAN": 27.4, "PBEsol": 27.7, "LDA": 25.7, "HSE06": 26.4}], "agreement": {"margin": 0.3, "all methods": {"on_each_member's_sign": {"agree": 3, "disagree": 0}, "on_each_pair's_order": {"agree": 3, "disagree": 0}}, "r²SCAN against r²SCAN+rVV10": {"on_each_member's_sign": {"agree": 3, "disagree": 0}, "on_each_pair's_order": {"agree": 3, "disagree": 0}, "mean_difference": 0.9, "mean_absolute_difference_as_percent_of_the_mean_size": 3.5, "mean_absolute_difference_in_changes_between_members_as_percent_of_their_mean_size": 14.3}, "PBEsol against r²SCAN+rVV10": {"on_each_member's_sign": {"agree": 3, "disagree": 0}, "on_each_pair's_order": {"agree": 3, "disagree": 0}, "mean_difference": 1.33, "mean_absolute_difference_as_percent_of_the_mean_size": 5.2, "mean_absolute_difference_in_changes_between_members_as_percent_of_their_mean_size": 7.1}, "LDA against r²SCAN+rVV10": {"on_each_member's_sign": {"agree": 3, "disagree": 0}, "on_each_pair's_order": {"agree": 3, "disagree": 0}, "mean_difference": -0.6, "mean_absolute_difference_as_percent_of_the_mean_size": 2.3, "mean_absolute_difference_in_changes_between_members_as_percent_of_their_mean_size": 14.3}, "HSE06 against r²SCAN+rVV10": {"on_each_member's_sign": {"agree": 3, "disagree": 0}, "on_each_pair's_order": {"agree": 3, "disagree": 0}, "mean_difference": -0.1, "mean_absolute_difference_as_percent_of_the_mean_size": 0.4, "mean_absolute_difference_in_changes_between_members_as_percent_of_their_mean_size": 14.3}}}, {"quantity": "the polar phase's e33, in C/m²", "methods_and_checks": ["DFT, for one domain at 0 K, from structures that the learned potential PET-MAD proposed. Each functional has its own relaxations. Signs are for an axis along the polarisation, as counted from the fluorite structure. This quantity wasn't checked against measurements in HfO2 or ZrO2."], "members": [{"member": "n = 0 (Zr32O64)", "r²SCAN+rVV10": -1.66, "r²SCAN": -1.48, "PBEsol": -1.56, "LDA": -1.78, "HSE06": -1.41}, {"member": "n = 1 (Zr31LaO63Cl)", "r²SCAN+rVV10": -1.64, "r²SCAN": -1.49, "PBEsol": -1.56, "LDA": -1.76, "HSE06": -1.46}, {"member": "n = 2 (Zr30La2O62Cl2)", "r²SCAN+rVV10": -1.88, "r²SCAN": -1.75, "PBEsol": -1.8, "LDA": -2.05, "HSE06": -1.74}], "agreement": {"margin": 0.015, "all methods": {"on_each_member's_sign": {"agree": 3, "disagree": 0}, "on_each_pair's_order": {"agree": 2, "disagree": 1}}, "r²SCAN against r²SCAN+rVV10": {"on_each_member's_sign": {"agree": 3, "disagree": 0}, "on_each_pair's_order": {"agree": 2, "disagree": 0, "too_close_to_tell": 1}, "mean_difference": 0.153, "mean_absolute_difference_as_percent_of_the_mean_size": 8.9, "mean_absolute_difference_in_changes_between_members_as_percent_of_their_mean_size": 20.8}, "PBEsol against r²SCAN+rVV10": {"on_each_member's_sign": {"agree": 3, "disagree": 0}, "on_each_pair's_order": {"agree": 2, "disagree": 0, "too_close_to_tell": 1}, "mean_difference": 0.0867, "mean_absolute_difference_as_percent_of_the_mean_size": 5.0, "mean_absolute_difference_in_changes_between_members_as_percent_of_their_mean_size": 8.3}, "LDA against r²SCAN+rVV10": {"on_each_member's_sign": {"agree": 3, "disagree": 0}, "on_each_pair's_order": {"agree": 3, "disagree": 0}, "mean_difference": -0.137, "mean_absolute_difference_as_percent_of_the_mean_size": 7.9, "mean_absolute_difference_in_changes_between_members_as_percent_of_their_mean_size": 20.8}, "HSE06 against r²SCAN+rVV10": {"on_each_member's_sign": {"agree": 3, "disagree": 0}, "on_each_pair's_order": {"agree": 2, "disagree": 1}, "mean_difference": 0.19, "mean_absolute_difference_as_percent_of_the_mean_size": 11.0, "mean_absolute_difference_in_changes_between_members_as_percent_of_their_mean_size": 45.8}}}, {"quantity": "the polar phase's d33 with its plane clamped, in pm/V", "methods_and_checks": ["DFT, for one domain at 0 K, from structures that the learned potential PET-MAD proposed. Each functional has its own relaxations. Signs are for an axis along the polarisation, as counted from the fluorite structure. This quantity wasn't checked against measurements in HfO2 or ZrO2."], "members": [{"member": "n = 0 (Zr32O64)", "r²SCAN+rVV10": -4.43, "r²SCAN": -3.9, "PBEsol": -4.29, "LDA": -4.76, "HSE06": -3.56}, {"member": "n = 1 (Zr31LaO63Cl)", "r²SCAN+rVV10": -4.64, "r²SCAN": -4.19, "PBEsol": -4.55, "LDA": -5.02, "HSE06": -3.94}, {"member": "n = 2 (Zr30La2O62Cl2)", "r²SCAN+rVV10": -5.86, "r²SCAN": -5.37, "PBEsol": -5.75, "LDA": -6.44, "HSE06": -5.11}], "agreement": {"margin": 0.05, "all methods": {"on_each_member's_sign": {"agree": 3, "disagree": 0}, "on_each_pair's_order": {"agree": 3, "disagree": 0}}, "r²SCAN against r²SCAN+rVV10": {"on_each_member's_sign": {"agree": 3, "disagree": 0}, "on_each_pair's_order": {"agree": 3, "disagree": 0}, "mean_difference": 0.49, "mean_absolute_difference_as_percent_of_the_mean_size": 9.8, "mean_absolute_difference_in_changes_between_members_as_percent_of_their_mean_size": 5.6}, "PBEsol against r²SCAN+rVV10": {"on_each_member's_sign": {"agree": 3, "disagree": 0}, "on_each_pair's_order": {"agree": 3, "disagree": 0}, "mean_difference": 0.113, "mean_absolute_difference_as_percent_of_the_mean_size": 2.3, "mean_absolute_difference_in_changes_between_members_as_percent_of_their_mean_size": 3.5}, "LDA against r²SCAN+rVV10": {"on_each_member's_sign": {"agree": 3, "disagree": 0}, "on_each_pair's_order": {"agree": 3, "disagree": 0}, "mean_difference": -0.43, "mean_absolute_difference_as_percent_of_the_mean_size": 8.6, "mean_absolute_difference_in_changes_between_members_as_percent_of_their_mean_size": 17.5}, "HSE06 against r²SCAN+rVV10": {"on_each_member's_sign": {"agree": 3, "disagree": 0}, "on_each_pair's_order": {"agree": 3, "disagree": 0}, "mean_difference": 0.773, "mean_absolute_difference_as_percent_of_the_mean_size": 15.5, "mean_absolute_difference_in_changes_between_members_as_percent_of_their_mean_size": 11.9}}}, {"quantity": "the tetragonal phase's mean static permittivity", "methods_and_checks": ["DFT, for one domain at 0 K, from structures that the learned potential PET-MAD proposed. Each functional has its own relaxations. Against measurements, the static permittivity of stress-free cells in r²SCAN+rVV10 had errors of −31 to +145% (8 values) in HfO2 and its alloys and −11 to +27% (6 values) in ZrO2 and its alloys."], "members": [{"member": "n = 0 (Zr32O64)", "r²SCAN+rVV10": 48.7, "r²SCAN": 56.8, "PBEsol": 51.5, "LDA": 40.2, "HSE06": 52.3}, {"member": "n = 1 (Zr31LaO63Cl)", "note": "In every method the tetragonal cell has distorted with the cell's own period, and only 19 to 77% of the Hf and Zr that could have eight bonds keep them. That can halve its permittivity.", "r²SCAN+rVV10": 50.6, "r²SCAN": 43.1, "PBEsol": 49.5, "LDA": 42.7, "HSE06": 27.8}, {"member": "n = 2 (Zr30La2O62Cl2)", "note": "In every method the tetragonal cell has distorted with the cell's own period, and only 30 to 40% of the Hf and Zr that could have eight bonds keep them. That can halve its permittivity.", "r²SCAN+rVV10": 32.4, "r²SCAN": 34.1, "PBEsol": 34.1, "LDA": 31.7, "HSE06": 33.2}], "agreement": {"margin": 0.4, "all methods": {"on_each_member's_sign": {"agree": 3, "disagree": 0}, "on_each_pair's_order": {"agree": 1, "disagree": 2}}, "r²SCAN against r²SCAN+rVV10": {"on_each_member's_sign": {"agree": 3, "disagree": 0}, "on_each_pair's_order": {"agree": 2, "disagree": 1}, "mean_difference": 0.767, "mean_absolute_difference_as_percent_of_the_mean_size": 13.1, "mean_absolute_difference_in_changes_between_members_as_percent_of_their_mean_size": 85.7}, "PBEsol against r²SCAN+rVV10": {"on_each_member's_sign": {"agree": 3, "disagree": 0}, "on_each_pair's_order": {"agree": 2, "disagree": 1}, "mean_difference": 1.13, "mean_absolute_difference_as_percent_of_the_mean_size": 4.3, "mean_absolute_difference_in_changes_between_members_as_percent_of_their_mean_size": 21.4}, "LDA against r²SCAN+rVV10": {"on_each_member's_sign": {"agree": 3, "disagree": 0}, "on_each_pair's_order": {"agree": 3, "disagree": 0}, "mean_difference": -5.7, "mean_absolute_difference_as_percent_of_the_mean_size": 13.0, "mean_absolute_difference_in_changes_between_members_as_percent_of_their_mean_size": 42.9}, "HSE06 against r²SCAN+rVV10": {"on_each_member's_sign": {"agree": 3, "disagree": 0}, "on_each_pair's_order": {"agree": 1, "disagree": 2}, "mean_difference": -6.13, "mean_absolute_difference_as_percent_of_the_mean_size": 20.7, "mean_absolute_difference_in_changes_between_members_as_percent_of_their_mean_size": 145.1}}}, {"quantity": "the monoclinic phase's mean static permittivity", "methods_and_checks": ["DFT, for one domain at 0 K, from structures that the learned potential PET-MAD proposed. Each functional has its own relaxations. Against measurements, the static permittivity of stress-free cells in r²SCAN+rVV10 had errors of −31 to +145% (8 values) in HfO2 and its alloys and −11 to +27% (6 values) in ZrO2 and its alloys."], "members": [{"member": "n = 0 (Zr32O64)", "r²SCAN+rVV10": 19.8, "r²SCAN": 20.1, "PBEsol": 20.6, "LDA": 19.5, "HSE06": 19.2}, {"member": "n = 1 (Zr31LaO63Cl)", "r²SCAN+rVV10": 20.6, "r²SCAN": 21.0, "PBEsol": 21.5, "LDA": 20.2, "HSE06": 20.1}, {"member": "n = 2 (Zr30La2O62Cl2)", "r²SCAN+rVV10": 21.1, "r²SCAN": 21.7, "PBEsol": 22.0, "LDA": 20.5, "HSE06": 20.8}], "agreement": {"margin": 0.2, "all methods": {"on_each_member's_sign": {"agree": 3, "disagree": 0}, "on_each_pair's_order": {"agree": 3, "disagree": 0}}, "r²SCAN against r²SCAN+rVV10": {"on_each_member's_sign": {"agree": 3, "disagree": 0}, "on_each_pair's_order": {"agree": 3, "disagree": 0}, "mean_difference": 0.433, "mean_absolute_difference_as_percent_of_the_mean_size": 2.1, "mean_absolute_difference_in_changes_between_members_as_percent_of_their_mean_size": 23.1}, "PBEsol against r²SCAN+rVV10": {"on_each_member's_sign": {"agree": 3, "disagree": 0}, "on_each_pair's_order": {"agree": 3, "disagree": 0}, "mean_difference": 0.867, "mean_absolute_difference_as_percent_of_the_mean_size": 4.2, "mean_absolute_difference_in_changes_between_members_as_percent_of_their_mean_size": 7.7}, "LDA against r²SCAN+rVV10": {"on_each_member's_sign": {"agree": 3, "disagree": 0}, "on_each_pair's_order": {"agree": 3, "disagree": 0}, "mean_difference": -0.433, "mean_absolute_difference_as_percent_of_the_mean_size": 2.1, "mean_absolute_difference_in_changes_between_members_as_percent_of_their_mean_size": 23.1}, "HSE06 against r²SCAN+rVV10": {"on_each_member's_sign": {"agree": 3, "disagree": 0}, "on_each_pair's_order": {"agree": 3, "disagree": 0}, "mean_difference": -0.467, "mean_absolute_difference_as_percent_of_the_mean_size": 2.3, "mean_absolute_difference_in_changes_between_members_as_percent_of_their_mean_size": 23.1}}}]}